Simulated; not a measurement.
{"formula": "Fe3TiSn2(PO4)6", "space_group": "R3", "property": "altermagnetism and spin splitting", "method": {"name": "r²SCAN+U (U = 2.5 eV on Fe and 1.4 eV on Ti)", "program": "dft", "known_error": "Its classing of a given order agreed with a second analysis for all 137 antiferromagnets in our tests, so it is as sure as the calculated order and structure."}, "notes": ["The values leave out spin–orbit coupling.", "The remaining notes are on the crystal's structure and ground state.", "In our tests on oxides, the gap in r²SCAN with a U missed measured ones by 0.5 eV on average, and was about as often too wide as too narrow.", "r²SCAN+U can choose the wrong magnetic order, or give one to a crystal that really has none."], "structure": {"cell": {"a": 8.529, "c": 22.103}, "sites": [["Fe", "3a", 0, 0, 0], ["Fe", "3a", 0, 0, 0.197], ["Fe", "3a", 0, 0, 0.4968], ["Ti", "3a", 0, 0, 0.7015], ["Sn", "3a", 0, 0, 0.3489], ["Sn", "3a", 0, 0, 0.8607], ["P", "9b", 0.0449, 0.3756, 0.2642], ["P", "9b", 0.04, 0.662, 0.7617], ["O", "9b", -0.0006, 0.1989, 0.5385], ["O", "9b", 0.0524, 0.8351, 0.0404], ["O", "9b", 0.045, 0.8433, 0.7535], ["O", "9b", 0.0052, 0.1769, 0.2659], ["O", "9b", 0.1371, 0.6733, 0.8208], ["O", "9b", 0.1613, 0.4672, 0.3195], ["O", "9b", 0.1789, 0.4699, 0.6013], ["O", "9b", 0.1561, 0.6597, 0.0965]], "relaxed_in": "r²SCAN+U (U = 2.5 eV on Fe and 1.4 eV on Ti)", "starting_structure": "a calculated one from the Materials Project"}, "values": {"is_altermagnet": false, "largest_spin_moment_within_a_sphere_μB": 4.03}, "ground_state": {"method": "r²SCAN+U", "program": "dft", "energy_above_hull_meV_per_atom": 79, "magnetic_order": "antiferromagnetic"}, "notes_on_the_results": {"notes": ["In the calculated order, spins are opposed in all of the Fe1–Fe2 pairs at 4.35 Å and in all of the Fe2–Fe3 pairs at 4.98 Å. An element's sites are numbered as they come in the structure. The real crystal's pattern can be another.", "It isn't an altermagnet, since a translation takes one spin's atoms to the other's, which makes the two spins' bands the same at every k-point. None of the orders that were searched is one."]}}